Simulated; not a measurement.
{"formula": "Zr2Rh3Cu4", "space_group": "C2/m", "property": "optical response and colour of a metal", "method": {"name": "r²SCAN", "program": "dft", "known_error": "In our tests on 21 metals, its reflectance near 633 nm missed the measured one by 4 percentage points in the median, but by 19 to 28 in copper, TiN and AuAl₂, and in an earlier test by 38 in VN."}, "notes": ["The spectrum is that of independent particles, without local fields or spin–orbit coupling. The free electrons' damping isn't calculated, but taken as 0.1 eV. The transitions between bands are smeared by 0.1 eV, and their lifetimes, which would smooth peaks and dips, are left out.", "A reflectance is a flat surface's at normal incidence, and the colour is that of its mirror reflection in daylight. They and ε are means over polarisations. The film is free-standing and has that mean ε, and the sunlight is AM1.5G. The sphere is far smaller than the wavelength, and a value for a range is a mean over photon energy. The dip is the lowest clear local minimum from 390 to 750 nm, and its place is only rough.", "r²SCAN puts the filled d bands of Cu too high, so any transitions from them begin too low, in a true metal by some tenths of an eV.", "The lowest plasmon is taken as the first energy at which ε₁ rises through zero with an ε₂ under 2, or under 5 if that zero is sharp. The strongest peak of energy loss can lie far higher. Over 8 eV ε₁ often grazes zero, so the plasmon can be many eV wide, and another zero could have counted. Its energy hasn't been tested against measurement."], "values": {"unscreened_plasma_energy_of_free_electrons_eV": 3.34, "least_unscreened_plasma_energy_over_polarisations_eV": 3.24, "polarisation_of_plasmon_and_onset": "none, as they are those of the mean ε", "lowest_plasmon_eV": 13.2, "interband_onset_eV": null, "reflectance_percent": {"450 nm": 56, "550 nm": 54, "633 nm": 50, "650 nm": 50}, "permittivity_at_633_nm": {"ε1": 9.6, "ε2": 22}, "dip_in_reflectance": {"wavelength_nm": 660, "reflectance_percent": 50}, "interband_ε2": {"0.5 eV": 59, "0.75 eV": 39, "1 eV": 38, "1.25 eV": 35, "1.5 eV": 24, "2 eV": 22, "3 eV": 23, "5 eV": 11}, "colour_CIELAB": {"L*": 78, "a*": -2, "b*": -3, "C*": 4}, "sunlight_absorbed_by_an_opaque_piece_percent": 43, "daylight_through_a_10_nm_film_percent": 17, "width_of_hyperbolic_range_eV": 0.0, "absorption_of_a_small_sphere_in_water_um2_per_um3": {"400 to 700 nm": 9.6, "700 to 1350 nm": 4.8}, "mean_interband_ε2_from_800_to_2500_nm": 38}, "structure": {"cell": {"a": 9.034, "b": 3.794, "c": 8.212, "beta": 112.87}, "sites": [["Zr", "4i", 0.332, 0, 0.7704], ["Rh", "2a", 0, 0, 0], ["Rh", "4i", 0.342, 0, 0.4419], ["Cu", "4i", 0.0052, 0, 0.6676], ["Cu", "4i", 0.3314, 0, 0.1067]], "relaxed_in": "r²SCAN", "starting_structure": "a calculated one from the Alexandria database"}, "ground_state": {"method": "r²SCAN", "program": "dft", "energy_above_hull_meV_per_atom": 94, "magnetic_order": "none"}, "notes_on_the_results": {"notes": ["The free electrons' plasma energy is 3.34 eV (3.5 at 34° from c, 3.3 at 12° from a and 3.2 along b). The mean ε₁ first rises through zero at 0.77 eV, but with an ε₂ of 40 that is too damped to count as a plasmon. The lowest zero that is sharp, or has little loss, is the plasmon at 13.20 eV.", "Up to 8 eV, the mean ε₂ of the transitions between bands has a local peak of 27 at 2.4 eV. It is already over 1 at 0.3 eV, the lowest energy that is looked at, so no onset is given. A clear window, in which it stays under 1 just above the plasmon, is looked for only where the plasmon lies under 5 eV.", "At 633 nm, depending on the polarisation, the reflectance runs from 45 to 53%, a contrast of 7 points by the unrounded values.", "The absorption of a small sphere of it in water has no strong, clear peak between 0.5 and 5 eV, but rises to 51 μm² per μm³ by 5 eV. The sphere's plasmon needs ε₁ near −3.5 and a small ε₂.", "From 0.69 eV to 1.44 eV, ε₁ is negative for one polarisation and positive for another, and that is the widest of several such stretches. But to count as hyperbolic it has to be larger in size than ε₂ in both, and no such range is 0.05 eV wide. Within that stretch it comes nearest at 0.79 eV, where ε is −13 + 46i at 10° from a and 11 + 35i nearly perpendicular to the ab plane."]}, "run_times": {"this_property": ["r²SCAN single point with independent-particle optics (9 atoms, 480 k-points, 240-point k-mesh for the optics, 143 bands, k·p interpolation between the k-points): 5.0 min on 4 vCPUs (Intel Xeon)."]}}